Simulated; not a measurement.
{"formula": "Ba2CaPbF8", "space_group": "I4/mmm", "property": "refractive index and optical absorption", "method": {"name": "r²SCAN by independent particles, moved to HSE06's gap, without excitons, local fields, phonons or spin–orbit coupling", "program": "dft", "known_error": "In our tests on 54 crystals with direct gaps over 1.2 eV, it missed the refractive index measured below the gap by 3% on average, while Abbe numbers were about a quarter too high, and absorption near the edge was often only half the measured."}, "notes": ["The onsets share the error of HSE06's gap. In our tests on ten halides of Tl or Pb, HSE06 without spin–orbit coupling missed the measured gap by 0.3 eV on average, either way.", "In our tests on five halides of Tl or Pb, HSE06's gap with the coupling was 0.4 to 1.0 eV narrower than the measured one.", "Coordinates of k are in the reciprocal axes of the conventional cell.", "The remaining notes are on the crystal's structure and ground state.", "Without spin–orbit coupling, the gap in r²SCAN of a halide of Tl or Pb is typically about 10% too narrow.", "With spin–orbit coupling a gap in r²SCAN is usually too narrow, so it needn't be nearer the real one than the gap without."], "caution": "Some of these results are doubtful; see the notes after them.", "values": {"refractive_index_at_long_wavelengths": 1.59, "electronic_permittivity": 2.52, "refractive_index_at_589_nm": 1.6, "birefringence_at_long_wavelengths": 0.001, "birefringence_at_589_nm": 0.0, "abbe_number": 58, "onset_of_direct_absorption_at_1_per_μm_eV": 6.85, "onset_above_band_gap_eV": 0.69, "onset_of_direct_absorption_at_10_per_μm_eV": 6.85, "direct_absorption_at_589_nm_per_μm": 0, "efficiency_of_an_ideal_solar_cell_0.5_μm_thick_by_direct_absorption_percent": 0.0}, "structure": {"cell": {"a": 5.925, "c": 11.941}, "sites": [["Ba", "4d", 0, 0.5, 0.25], ["Ca", "2a", 0, 0, 0], ["Pb", "2b", 0, 0, 0.5], ["F", "16m", 0.2395, 0.2395, 0.1154]], "relaxed_in": "r²SCAN", "starting_structure": "a calculated one, made by putting other elements into a structure from the Materials Project or the Crystallography Open Database and relaxing it with the learned potential PET-OMat"}, "ground_state": {"method": "r²SCAN", "program": "dft", "energy_above_hull_meV_per_atom": 35, "magnetic_order": "none"}, "notes_on_the_results": {"notes": ["Every transition is moved up by 0.99 eV, which makes the least direct gap 6.85 eV, as in HSE06. The band gap in HSE06 is 6.17 eV, and without phonons nothing is absorbed between the two.", "The transition across r²SCAN's least direct gap, at a point near k = (0.14, 0.14, 1), is allowed: its Kane energy 2|p|²/m is 1.79 eV, as a mean over polarisations (0.00 across c and 5.4 along c).", "The polarisations' onsets lie close together: their spread, from where one reaches 1 per μm to where all do, is 0.04 eV.", "Up to 14 eV, the mean ε₂, smoothed by 0.1 eV, has 6 peaks, of which the lowest in energy and the most prominent are 1.7 at 7.0 eV, 1.9 at 7.7 eV, 2.2 at 8.9 eV and 2.8 at 12.9 eV.", "Spin–orbit coupling, which is left out, narrows the least direct gap by 0.54 eV, and may move the onsets by as much."]}, "run_times": {"this_property": ["HSE06 single point with band energies (12 atoms, 32 k-points, bands at 3 k-points): 16 s on 16 vCPUs (Intel Xeon).", "r²SCAN single point with independent-particle optics (12 atoms, 75 k-points, 111 bands, k·p interpolation between the k-points): 41 s on 4 vCPUs (Intel Xeon).", "r²SCAN single point with independent-particle optics (12 atoms, 75 k-points, 1 k-point for the optics, 44 empty bands): 20 s on 4 vCPUs (Intel Xeon).", "Together these used 8.3 vCPU-minutes."]}}